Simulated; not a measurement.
{"formula": "FrSrAsO4", "space_group": "P2_1/m", "property": "relaxed structure and formation energy", "method": {"name": "r²SCAN", "program": "dft", "known_error": "On oxides and halides in our tests, it missed measured formation enthalpies by 0.07 eV per atom and volumes by 1% on average."}, "notes": ["The values with spin–orbit coupling rest on a further run, with no atom moved. All the others leave it out.", "The hull is built from a list of measured and predicted phases of these elements, in the same method. Most of those were relaxed by a learned potential and then loosely by DFT, which in a few left the potential's cell as it was.", "A label such as O1 counts that element's sites, in the structure's order.", "Our list of phases has no other structure of this formula, so none was compared.", "Nearly all the compounds of Fr from which the hull is built are copies of like elements' compounds, so a missing competing phase is likelier than usual.", "Francium has no stable isotope, so this crystal is radioactive.", "The gap in r²SCAN is typically 20 to 30% too narrow, by our tests."], "values": {"formation_energy_eV_per_atom": -2.223, "energy_above_hull_meV_per_atom": 16, "band_gap_eV": 4.45, "gap_is_direct": true, "least_direct_gap_eV": 4.45, "density_g_per_cm3": 5.2, "volume_Å3_per_atom": 20.53, "magnetic_order": "none", "formation_energy_with_spin_orbit_eV_per_atom": -2.223, "band_gap_with_spin_orbit_eV": 4.45, "least_direct_gap_with_spin_orbit_eV": 4.45, "dimensions_of_bonding": 3, "is_polar": false, "nearest_neighbours_Å": {"As–O": 1.69, "Sr–O": 2.51, "Fr–O": 3.12}, "neighbours": {"Fr": "8 O at 3.12 to 3.49 Å [1 more O at 4.16 Å]", "Sr": "8 O (6 at 2.51 to 2.67 and 2 at 3.24 Å) [1 more O at 3.72 Å]", "As": "4 O (1 at 1.69 and 3 at 1.70 Å) [AsO₄ tetrahedron, angles 104 to 113°]", "O1": "1 As at 1.69 Å, 1 Sr at 2.58 Å and 3 Fr (2 at 3.23 and 1 at 3.32 Å)", "O2": "1 As at 1.70 Å, 3 Sr (1 at 2.56 and 2 at 3.24 Å) and 1 Fr at 3.12 Å", "O3": "1 As at 1.70 Å, 2 Sr at 2.51 and 2.67 Å and 2 Fr at 3.29 and 3.49 Å"}, "shortest_distances_of_other_pairs_Å": {"Sr–As": 3.16, "Fr–As": 3.84, "Sr–Sr": 3.99}, "lowest_mixture_of_other_formulas": [{"formula": "Sr3(AsO4)2", "space_group": "R-3m", "share_of_atoms": 0.619, "formation_energy_eV_per_atom": -2.519, "structure_is_from": "the Materials Project"}, {"formula": "Fr3AsO4", "space_group": "Pnma", "share_of_atoms": 0.381, "formation_energy_eV_per_atom": -1.785, "structure_is_by_analogy": true}], "energy_above_that_mixture_meV_per_atom": 16}, "structure": {"cell": {"a": 6.103, "b": 6.054, "c": 8.145, "beta": 107.27}, "sites": [["Fr", "2e", 0.2043, 0.25, 0.4319], ["Sr", "2e", 0.277, 0.25, 0.9539], ["As", "2e", 0.7342, 0.25, 0.8421], ["O", "2e", 0.8977, 0.25, 0.7069], ["O", "2e", 0.912, 0.25, 0.0465], ["O", "4f", 0.4446, 0.5283, 0.1848]], "relaxed_in": "r²SCAN", "before_relaxation": {"source": "a guess, made by putting other elements into another crystal's structure, with its cell estimated from like compounds, by learned potentials and a fit to DFT's volumes", "space_group": "P2_1/m", "cell": {"a": 6.105, "b": 6.095, "c": 8.002, "beta": 106.54}, "sites": [["Fr", "2e", 0.2034, 0.25, 0.4361], ["Sr", "2e", 0.2787, 0.25, 0.9554], ["As", "2e", 0.7351, 0.25, 0.8355], ["O", "2e", 0.9045, 0.25, 0.6986], ["O", "2e", 0.9089, 0.25, 0.0459], ["O", "4f", 0.4457, 0.5279, 0.1934]]}}, "notes_on_the_results": {"notes": ["DFT reaches this structure both by itself and after a learned potential has taken the relaxation's first steps. No distortion of lower symmetry was looked for, except any that an order of spins or orbitals brings, so the crystal may be unstable against one.", "Through its 8 O, Sr shares edges with 4 Sr and 4 As, and corners with 2 Sr. Through its 4 O, As shares edges with 4 Sr. That count leaves out Fr.", "The formation energy is relative to bcc Fr (a calculated form, as the solid has never been made), fcc Sr (ferromagnetic in r²SCAN, unlike the real metal; the moments lower that metal by about 8 meV per Sr atom), black As (not its usual form) and O₂ molecules.", "The relaxed crystal is itself among the listed phases, one built by analogy with a form of CsSrAsO₄.", "No moments survive from a start with parallel spins.", "The band gap is direct, at Γ. The valence bands are as high at the zone-boundary point k = (0, 0, 0.5), to within 0.01 eV. Here k is in the reciprocal axes of the conventional cell."]}, "run_times": {"relaxation_and_ground_state": ["The learned potential PET-MAD, first guess at the structure, which DFT may not use (14 atoms): 13 s on 4 vCPUs (Intel Xeon).", "r²SCAN single point, 3 runs (14 atoms): from 19 s (24 k-points) to 99 s (36 k-points, spin-polarised) on 4 vCPUs (Intel Xeon), summing to 2.9 min.", "r²SCAN single point (14 atoms, 150 k-points): 6 s on 16 vCPUs (AMD EPYC).", "r²SCAN relaxation, 2 runs (14 atoms, 36 k-points): 15 s (2 steps) and 96 s (11 steps) on 16 vCPUs (Intel Xeon).", "r²SCAN relaxation (14 atoms, 24 k-points, 5 steps): 78 s on 4 vCPUs (Intel Xeon).", "r²SCAN single point with band energies (14 atoms, 36 k-points, bands at 100 k-points): 7 s on 16 vCPUs (AMD EPYC).", "r²SCAN single point with band energies (14 atoms, 36 k-points, bands at 20 k-points): 35 s on 4 vCPUs (Intel Xeon).", "r²SCAN+SOC single point with band energies (14 atoms, 24 k-points, bands at 14 k-points): 70 s on 16 vCPUs (Intel Xeon).", "Together these used 72 vCPU-minutes."]}}